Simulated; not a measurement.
{"material": "amorphous SiO₂/largely crystalline HfO₂ with an oxide layer of 75% La and 25% Lu", "family": "dipole layers between amorphous silica and largely crystalline hafnia", "design": {"dopant": "Lu", "codopant": "La", "share": 75}, "added_cations_1e14_per_cm2": {"La": 5.44, "Lu": 1.81}, "method": "Learned potentials made this structure. NEP89 quenched the two films, and PET-MAD relaxed them, and then, with every mass set to 25 u, melted the middle of the stack at 5000 K, held it at 3200 K for 4.5 ps, cooled it to 1400 K in 9 ps and then to 100 K, and relaxed it. r²SCAN at 500 eV (PAW, Γ point, dipole correction) then relaxed it for up to 12 steps, towards 0.12 eV/Å. Atoms tagged 0 stayed where the potentials put them, and those tagged 2 moved as one body. The undoped stacks' and crystalline oxides' values were calculated beforehand in the DFT code, with the same PAW files. A threshold shift is the vacuum step of a blank, which is the same stack with a layer of HfO₂, less this stack's.", "check_against_measurements": "This method missed its check: for six elements, differences between mean shifts were 0.32 V off, where 0.25 was allowed and predicting no change gives 0.44. That supports a large change's direction, and not its size. The other quantities are unchecked. No measured shift was compared for Lu.", "limits": "There is no silicon channel, gate metal or fixed charge, and the layer was put at the interface by hand. The potentials have no explicit long-range electrostatics. PET-MAD's energies favour large dipoles more than r²SCAN's do, so it probably exaggerates differences between layers. The slab's free faces can set its gap. The melt's height is fixed by an assumed volume for each oxide, which the added thickness mostly repeats.", "note": "This is one small glass. Its step scatters from glass to glass by 0.6 to 1.2 V, depending on the layer, so only the mean of many is a prediction. A state's shares are as the DFT code divides it among the atoms, and another division would give other shares.", "zero_of_the_shifts": "The blank only adds HfO₂ to HfO₂, which should shift nothing, yet its vacuum step lies 0.26 ± 0.05 V from that of the stack with no layer, for an unknown cause. So the zero of these shifts is unsure by about that much, and those from the blank were mostly more negative than the measured ones.", "threshold_shift_of_all_cells_V": {"mean": -0.518, "standard_error": 0.065, "cells": 128, "mean_from_the_stack_with_no_layer": -0.254}, "r2SCAN": {"vacuum_step_hafnia_less_silica_eV": -0.913, "slab_gap_eV": 4.377, "highest_filled_state_shares": {"O": 0.93, "Si": 0.02, "Hf": 0.02, "La": 0.01, "Lu": 0.02}, "lowest_empty_state_shares": {"O": 0.42, "Si": 0.01, "Hf": 0.21, "La": 0.36, "Lu": 0.0}, "threshold_shift_V": -0.705, "largest_force_left_eV_per_angstrom": 0.063, "dopants": {"La": {"effective_coordination_number": 5.84, "oxygen_bond_angstrom": 2.47, "share_of_its_oxygens_on_Si": 0.46, "share_of_its_oxygens_on_Hf": 0.57}, "Lu": {"effective_coordination_number": 5.69, "oxygen_bond_angstrom": 2.248, "share_of_its_oxygens_on_Si": 0.55, "share_of_its_oxygens_on_Hf": 0.55}}, "Si_O_Si_bridges": 42, "oxygens_on_one_Si": 12, "O_O_bonds": 0}, "structure_from_the_learned_potentials": {"cell_angstrom": [10.5, 10.5, 30.0], "elements": "O O O O O O Si Si O Si Si O Si Si O O O Si O O O O O Si O Si O O O O O O Si O O Si Si Si O Si O O O O Si O O O Si O O Si Si Si O Si O O O Si O Si O O O Si O O O Si O O O Hf O Hf O O Hf O O O O O Hf Hf O O O O O O Hf O Hf O O O O Hf O O O O O O Hf Hf Hf Hf O O Hf O O O Hf Hf O O O Hf O O O Hf Hf Hf O Hf O O O Hf Hf O O Hf O O O O O Hf La O O O O Lu La O O La La Lu O O La O O O O La", "tags": "01001011010111000000111110000110010111011001010100001110001000111111111121122112221212221211211211112221111212112222212221212222212112111211211111111111111111111111", "positions_angstrom": [[6.141, 8.973, 7.752], [6.06, 7.102, 12.983], [9.391, 1.949, 9.512], [10.166, 5.298, 6.706], [1.118, 8.003, 10.451], [6.963, 2.756, 8.865], [8.288, 3.196, 9.694], [1.937, 0.593, 13.323], [1.742, 6.793, 5.934], [4.759, 8.789, 10.819], [8.683, 5.002, 7.312], [8.95, 0.137, 11.598], [8.867, 6.139, 14.8], [5.479, 0.081, 16.05], [5.403, 3.307, 6.907], [3.148, 7.397, 8.111], [1.824, 9.548, 8.435], [3.17, 6.574, 6.706], [3.683, 3.306, 8.885], [4.172, 9.455, 9.502], [8.265, 8.059, 11.778], [8.501, 5.932, 13.223], [1.826, 10.09, 12.051], [3.899, 3.614, 10.516], [5.575, 7.553, 10.222], [0.199, 6.823, 6.457], [8.494, 9.266, 7.028], [4.538, 7.1, 5.978], [6.724, 8.22, 5.457], [5.155, 2.74, 10.981], [2.578, 3.342, 11.419], [7.877, 6.436, 7.091], [0.592, 8.653, 9.022], [2.628, 4.116, 14.027], [10.077, 9.801, 9.506], [9.038, 0.402, 9.992], [1.925, 8.468, 11.792], [6.06, 10.49, 13.15], [7.638, 0.006, 9.267], [7.445, 6.705, 12.271], [5.522, 9.822, 11.776], [3.407, 5.007, 6.958], [8.854, 4.558, 8.886], [10.463, 6.453, 15.018], [5.357, 8.448, 6.395], [6.436, 1.523, 12.882], [4.016, 9.436, 6.738], [10.372, 9.088, 16.639], [8.147, 7.855, 6.246], [7.968, 3.675, 6.627], [6.979, 1.038, 6.919], [7.304, 10.127, 7.74], [6.331, 2.956, 12.112], [5.606, 5.958, 10.25], [7.49, 9.822, 13.599], [4.506, 4.257, 7.874], [0.11, 7.644, 7.858], [5.345, 5.358, 8.787], [5.161, 10.175, 14.446], [3.329, 9.028, 8.186], [9.567, 7.525, 5.478], [6.842, 2.643, 7.255], [7.746, 3.192, 11.248], [9.814, 9.151, 13.772], [3.526, 8.122, 11.645], [8.729, 9.375, 12.606], [4.308, 5.2, 10.982], [3.308, 1.571, 13.342], [7.033, 5.724, 10.987], [2.369, 2.927, 12.983], [8.433, 7.765, 18.616], [1.009, 1.985, 13.184], [10.256, 3.46, 24.541], [0.898, 8.328, 14.982], [10.286, 5.132, 20.835], [10.254, 10.15, 23.016], [5.005, 9.032, 22.728], [6.736, 5.124, 20.871], [5.008, 6.57, 20.365], [5.004, 6.31, 22.529], [5.005, 3.78, 22.719], [6.753, 3.461, 24.538], [1.788, 2.609, 19.284], [8.504, 9.035, 22.723], [5.121, 1.028, 20.454], [6.754, 4.899, 23.009], [10.257, 6.266, 24.481], [10.252, 1.017, 24.493], [6.491, 3.822, 17.225], [1.504, 9.03, 22.724], [1.457, 5.16, 18.779], [6.826, 2.296, 20.656], [1.504, 7.558, 24.113], [10.197, 7.651, 20.532], [3.28, 3.966, 19.017], [8.505, 3.785, 22.727], [8.074, 7.412, 15.436], [3.213, 5.085, 20.824], [1.305, 7.773, 18.64], [6.799, 9.08, 19.078], [5.012, 1.059, 22.532], [8.504, 6.313, 22.526], [3.252, 8.706, 24.543], [6.852, 10.305, 20.864], [3.292, 7.63, 20.311], [10.22, 10.283, 20.796], [6.679, 3.776, 19.279], [1.504, 2.311, 24.118], [8.495, 6.505, 20.378], [5.004, 7.559, 24.116], [3.127, 3.695, 17.018], [8.466, 5.05, 18.942], [10.257, 4.897, 23.01], [3.255, 6.264, 24.485], [1.509, 6.308, 22.527], [10.253, 8.708, 24.54], [3.254, 10.144, 23.015], [10.181, 8.957, 18.903], [6.754, 6.267, 24.484], [6.755, 8.708, 24.541], [8.506, 1.065, 22.532], [1.36, 1.025, 20.416], [1.506, 3.778, 22.723], [4.861, 5.585, 15.504], [3.256, 3.458, 24.54], [3.256, 4.896, 23.01], [8.504, 7.563, 24.111], [5.006, 2.313, 24.114], [3.257, 1.016, 24.484], [8.51, 1.166, 20.342], [1.501, 1.058, 22.535], [6.771, 7.669, 20.607], [5.362, 7.65, 18.505], [6.755, 10.151, 23.017], [10.229, 3.813, 19.202], [8.493, 10.324, 18.776], [5.033, 5.165, 18.894], [8.505, 2.312, 24.118], [5.139, 10.235, 18.996], [3.213, 0.266, 20.852], [6.759, 1.018, 24.492], [10.183, 2.335, 20.589], [4.739, 2.636, 19.345], [1.507, 6.575, 20.322], [1.564, 5.247, 16.325], [1.198, 10.491, 18.642], [6.434, 1.416, 15.961], [2.404, 7.461, 15.933], [9.407, 1.104, 15.932], [8.351, 2.85, 16.542], [1.016, 1.242, 16.644], [5.807, 3.981, 13.238], [1.648, 7.654, 13.139], [4.084, 6.247, 13.52], [6.542, 6.256, 16.872], [8.464, 9.654, 15.718], [8.419, 4.815, 15.608], [8.451, 2.574, 18.73], [3.318, 8.896, 18.114], [3.99, 0.269, 16.642], [6.477, 9.436, 16.736], [1.691, 10.304, 14.699], [0.006, 3.422, 17.169], [4.898, 3.226, 15.45]]}, "structure_after_r2SCAN": {"cell_angstrom": [10.5, 10.5, 30.0], "elements": "O O O O O O Si Si O Si Si O Si Si O O O Si O O O O O Si O Si O O O O O O Si O O Si Si Si O Si O O O O Si O O O Si O O Si Si Si O Si O O O Si O Si O O O Si O O O Si O O O Hf O Hf O O Hf O O O O O Hf Hf O O O O O O Hf O Hf O O O O Hf O O O O O O Hf Hf Hf Hf O O Hf O O O Hf Hf O O O Hf O O O Hf Hf Hf O Hf O O O Hf Hf O O Hf O O O O O Hf La O O O O Lu La O O La La Lu O O La O O O O La", "tags": "01001011010111000000111110000110010111011001010100001110001000111111111121122112221212221211211211112221111212112222212221212222212112111211211111111111111111111111", "positions_angstrom": [[6.141, 8.973, 7.752], [6.067, 6.916, 12.948], [9.391, 1.949, 9.512], [10.166, 5.298, 6.706], [1.126, 7.896, 10.369], [6.963, 2.756, 8.865], [8.287, 3.189, 9.697], [1.882, 0.409, 13.229], [1.742, 6.793, 5.934], [4.775, 8.733, 10.78], [8.683, 5.002, 7.312], [8.92, 0.066, 11.592], [8.895, 5.83, 14.606], [5.385, -0.34, 15.91], [5.403, 3.307, 6.907], [3.148, 7.397, 8.111], [1.824, 9.548, 8.435], [3.17, 6.574, 6.706], [3.683, 3.306, 8.885], [4.172, 9.455, 9.502], [8.198, 7.964, 11.68], [8.565, 5.754, 13.015], [1.786, 9.942, 11.938], [3.896, 3.524, 10.507], [5.571, 7.49, 10.192], [0.199, 6.823, 6.457], [8.494, 9.266, 7.028], [4.538, 7.1, 5.978], [6.724, 8.22, 5.457], [5.142, 2.617, 10.949], [2.55, 3.178, 11.337], [7.877, 6.436, 7.091], [0.592, 8.653, 9.022], [2.524, 3.958, 13.907], [10.077, 9.801, 9.506], [9.036, 0.396, 9.999], [1.943, 8.326, 11.703], [6.056, 10.356, 13.097], [7.638, 0.006, 9.267], [7.446, 6.579, 12.193], [5.599, 9.771, 11.667], [3.407, 5.007, 6.958], [8.854, 4.558, 8.886], [10.491, 6.128, 14.828], [5.357, 8.448, 6.395], [6.38, 1.426, 12.92], [4.016, 9.436, 6.738], [10.298, 8.589, 16.464], [8.147, 7.855, 6.246], [7.968, 3.675, 6.627], [6.979, 1.038, 6.919], [7.304, 10.127, 7.74], [6.311, 2.838, 12.079], [5.576, 5.899, 10.262], [7.478, 9.689, 13.558], [4.506, 4.257, 7.874], [0.11, 7.644, 7.858], [5.345, 5.358, 8.787], [5.054, 9.912, 14.272], [3.329, 9.028, 8.186], [9.567, 7.525, 5.478], [6.842, 2.643, 7.255], [7.733, 3.095, 11.25], [9.792, 8.909, 13.653], [3.556, 8.058, 11.612], [8.697, 9.248, 12.534], [4.295, 5.103, 10.986], [3.242, 1.416, 13.291], [7.024, 5.62, 10.906], [2.283, 2.756, 12.885], [8.348, 7.193, 18.365], [0.943, 1.788, 13.062], [10.177, 2.848, 24.252], [0.857, 8.033, 14.8], [10.204, 4.549, 20.567], [10.175, 9.538, 22.727], [4.926, 8.42, 22.44], [6.649, 4.522, 20.579], [4.93, 5.971, 20.089], [4.925, 5.698, 22.24], [4.926, 3.169, 22.43], [6.673, 2.849, 24.25], [1.714, 1.991, 18.973], [8.425, 8.424, 22.434], [5.047, 0.453, 20.175], [6.675, 4.287, 22.72], [10.178, 5.654, 24.192], [10.173, 0.405, 24.204], [6.487, 3.371, 16.924], [1.424, 8.419, 22.435], [1.418, 4.568, 18.567], [6.76, 1.707, 20.348], [1.424, 6.946, 23.824], [10.142, 7.064, 20.248], [3.209, 3.374, 18.744], [8.426, 3.174, 22.438], [8.078, 7.066, 15.276], [3.15, 4.472, 20.556], [1.228, 7.129, 18.31], [6.72, 8.503, 18.839], [4.933, 0.448, 22.243], [8.425, 5.701, 22.238], [3.172, 8.094, 24.254], [6.796, 9.722, 20.579], [3.21, 7.033, 20.043], [10.135, 9.693, 20.497], [6.6, 3.2, 18.986], [1.425, 1.7, 23.829], [8.423, 5.939, 20.112], [4.925, 6.948, 23.827], [2.97, 3.09, 16.739], [8.39, 4.5, 18.672], [10.177, 4.285, 22.721], [3.176, 5.652, 24.196], [1.43, 5.696, 22.238], [10.174, 8.096, 24.251], [3.175, 9.533, 22.726], [10.136, 8.375, 18.604], [6.674, 5.655, 24.195], [6.676, 8.097, 24.253], [8.426, 0.453, 22.243], [1.285, 0.427, 20.143], [1.427, 3.166, 22.434], [4.699, 5.203, 15.459], [3.176, 2.846, 24.251], [3.176, 4.284, 22.721], [8.424, 6.951, 23.822], [4.927, 1.701, 23.825], [3.178, 0.404, 24.195], [8.441, 0.584, 20.029], [1.421, 0.446, 22.246], [6.692, 7.08, 20.366], [5.292, 7.074, 18.271], [6.676, 9.539, 22.728], [10.148, 3.263, 18.954], [8.411, 9.75, 18.434], [4.939, 4.572, 18.611], [8.426, 1.7, 23.829], [5.072, 9.654, 18.749], [3.142, -0.318, 20.57], [6.68, 0.406, 24.203], [10.113, 1.743, 20.301], [4.666, 2.044, 19.049], [1.44, 5.995, 20.059], [1.553, 4.918, 16.165], [1.178, 9.888, 18.391], [6.415, 0.934, 15.858], [2.442, 7.173, 15.659], [9.479, 0.697, 15.786], [8.39, 2.446, 16.253], [1.148, 0.94, 16.55], [5.765, 3.867, 13.182], [1.631, 7.419, 12.973], [4.04, 6.098, 13.526], [6.58, 5.784, 16.651], [8.401, 9.336, 15.68], [8.442, 4.467, 15.339], [8.399, 2.025, 18.444], [3.261, 8.349, 17.85], [3.892, -0.148, 16.499], [6.316, 8.924, 16.511], [1.655, 10.052, 14.562], [-0.043, 3.044, 16.916], [4.861, 2.835, 15.238]]}, "run_times": ["melt and quench of 2 cells with the learned potential PET-MAD, 64 runs (164 atoms): 2,238 to 6,788 s each on 4 vCPUs (AMD EPYC, Intel Xeon).", "r²SCAN relaxation, 128 runs (164 atoms): 142 to 1,430 s each on 16 vCPUs (AMD EPYC, Intel Xeon).", "HSE06 single point, 4 runs (164 atoms): 454 to 847 s each on 16 vCPUs (AMD EPYC, Intel Xeon)."]}